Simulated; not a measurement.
{"formula": "Mg3SiO4F2", "space_group": "Pnma", "property": "infrared spectrum", "method": {"name": "r²SCAN, from the harmonic vibrations at Γ and the Born charges", "program": "dft", "known_error": "In our tests of r²SCAN on 200 measured infrared and Raman lines of 41 crystals, half of the frequencies were within 1.6% and nine in ten within 7%, soft ones worst, but no intensity was compared with a measurement."}, "notes": ["By symmetry, the optical modes are 17Ag + 13B1g + 17B2g + 13B3g, seen in Raman spectra alone; 16B1u + 12B2u + 16B3u, seen in infrared spectra alone; and 13Au, seen in neither.", "Only a few kinds of bond are examined in naming a mode's motion, so it may also stretch others.", "The lines are at their harmonic, transverse frequencies. Stability away from Γ wasn't calculated. Intensities are areas, averaged over directions and for a mole of the formula as it's written. A relative one has the largest as 100, and is null where symmetry forbids the line. Brackets give the direction of the field that is absorbed. Only the main shares of the kinetic energy are given.", "The remaining notes are on the crystal's structure and ground state.", "The gap in r²SCAN is typically 20 to 30% too narrow, by our tests."], "caution": "Some of these results are doubtful; see the notes after them.", "structure": {"cell": {"a": 10.248, "b": 8.718, "c": 4.707}, "sites": [["Mg", "4c", 0.0933, 0.25, 0.0065], ["Mg", "8d", 0.1328, 0.5698, 0.51], ["Si", "4c", 0.2802, 0.25, 0.5806], ["O", "4c", 0.279, 0.25, 0.2378], ["O", "4c", 0.4261, 0.25, 0.7226], ["O", "8d", 0.2086, 0.103, 0.7325], ["F", "8d", 0.0331, 0.0846, 0.2732]], "relaxed_in": "r²SCAN", "starting_structure": "a measured one from the Crystallography Open Database"}, "values": {"infrared_active_lines": 44, "strongest_line_cm-1": 882, "its_intensity_km_per_mol": 636, "total_intensity_km_per_mol": 4898, "highest_polar_longitudinal_frequency_cm-1": 1057, "lines": [{"frequency_cm-1": 111, "symmetry": "B3g", "relative_intensity": null, "raman_active": true, "kinetic_energy": "O 40%, Mg 35%, Si 20%", "motion": "shifts SiO₄ groups"}, {"frequency_cm-1": 124, "symmetry": "Ag", "relative_intensity": null, "raman_active": true, "kinetic_energy": "O 39%, Mg 36%, Si 19%", "motion": "shifts SiO₄ groups"}, {"frequency_cm-1": 157, "symmetry": "Ag", "relative_intensity": null, "raman_active": true, "kinetic_energy": "O 44%, Si 27%, Mg 27%", "motion": "shifts SiO₄ groups"}, {"frequency_cm-1": 158, "symmetry": "Au", "relative_intensity": null, "raman_active": false, "kinetic_energy": "F 49%, Mg 25%, O 21%"}, {"frequency_cm-1": 162, "symmetry": "B2g", "relative_intensity": null, "raman_active": true, "kinetic_energy": "O 34%, Mg 28%, F 20%"}, {"frequency_cm-1": 163, "symmetry": "Au", "relative_intensity": null, "raman_active": false, "kinetic_energy": "Mg 60%, F 26%"}, {"frequency_cm-1": 169, "symmetry": "B3u (∥ a)", "relative_intensity": 0, "raman_active": false, "kinetic_energy": "F 43%, Mg 38%"}, {"frequency_cm-1": 174, "symmetry": "B2u (∥ b)", "relative_intensity": 1, "raman_active": false, "kinetic_energy": "F 54%, O 26%, Mg 19%"}, {"frequency_cm-1": 181, "symmetry": "B1g", "relative_intensity": null, "raman_active": true, "kinetic_energy": "F 76%, Mg 21%"}, {"frequency_cm-1": 181, "symmetry": "B1u (∥ c)", "relative_intensity": 4, "raman_active": false, "kinetic_energy": "F 37%, O 31%, Si 16%"}, {"frequency_cm-1": 182, "symmetry": "Au", "relative_intensity": null, "raman_active": false, "kinetic_energy": "F 68%, Mg 23%"}, {"frequency_cm-1": 186, "symmetry": "B3g", "relative_intensity": null, "raman_active": true, "kinetic_energy": "F 73%, Mg 17%"}, {"frequency_cm-1": 204, "symmetry": "B2u (∥ b)", "relative_intensity": 8, "raman_active": false, "kinetic_energy": "F 58%, Mg 38%"}, {"frequency_cm-1": 205, "symmetry": "B3g", "relative_intensity": null, "raman_active": true, "kinetic_energy": "Mg 47%, O 43%"}, {"frequency_cm-1": 210, "symmetry": "B2u (∥ b)", "relative_intensity": 0, "raman_active": false, "kinetic_energy": "Mg 48%, F 22%, O 21%"}, {"frequency_cm-1": 213, "symmetry": "B2g", "relative_intensity": null, "raman_active": true, "kinetic_energy": "O 39%, Mg 29%, Si 26%", "motion": "shifts SiO₄ groups"}, {"frequency_cm-1": 215, "symmetry": "B1g", "relative_intensity": null, "raman_active": true, "kinetic_energy": "Mg 53%, F 27%"}, {"frequency_cm-1": 224, "symmetry": "Ag", "relative_intensity": null, "raman_active": true, "kinetic_energy": "F 78%"}, {"frequency_cm-1": 225, "symmetry": "B1u (∥ c)", "relative_intensity": 1, "raman_active": false, "kinetic_energy": "F 51%, Mg 46%"}, {"frequency_cm-1": 230, "symmetry": "B3u (∥ a)", "relative_intensity": 2, "raman_active": false, "kinetic_energy": "F 44%, O 29%"}, {"frequency_cm-1": 234, "symmetry": "B2g", "relative_intensity": null, "raman_active": true, "kinetic_energy": "F 61%, Mg 31%"}, {"frequency_cm-1": 239, "symmetry": "B3u (∥ a)", "relative_intensity": 0, "raman_active": false, "kinetic_energy": "Mg 40%, F 33%, O 15%"}, {"frequency_cm-1": 240, "symmetry": "B1g", "relative_intensity": null, "raman_active": true, "kinetic_energy": "Mg 42%, O 40%, Si 15%"}, {"frequency_cm-1": 242, "symmetry": "B3g", "relative_intensity": null, "raman_active": true, "kinetic_energy": "F 43%, Mg 42%"}, {"frequency_cm-1": 251, "symmetry": "Ag", "relative_intensity": null, "raman_active": true, "kinetic_energy": "Mg 45%, F 36%, O 15%"}, {"frequency_cm-1": 258, "symmetry": "B1g", "relative_intensity": null, "raman_active": true, "kinetic_energy": "O 53%, Mg 44%"}, {"frequency_cm-1": 258, "symmetry": "Au", "relative_intensity": null, "raman_active": false, "kinetic_energy": "O 66%, Mg 23%", "motion": "turns SiO₄ groups"}, {"frequency_cm-1": 265, "symmetry": "B1u (∥ c)", "relative_intensity": 3, "raman_active": false, "kinetic_energy": "F 50%, Si 20%, O 17%"}, {"frequency_cm-1": 271, "symmetry": "B3g", "relative_intensity": null, "raman_active": true, "kinetic_energy": "O 44%, Mg 32%, F 25%", "motion": "stretches Mg–O"}, {"frequency_cm-1": 272, "symmetry": "B2g", "relative_intensity": null, "raman_active": true, "kinetic_energy": "Mg 44%, F 38%"}, {"frequency_cm-1": 276, "symmetry": "B1g", "relative_intensity": null, "raman_active": true, "kinetic_energy": "Mg 50%, F 33%"}, {"frequency_cm-1": 284, "symmetry": "Au", "relative_intensity": null, "raman_active": false, "kinetic_energy": "Mg 48%, O 39%"}, {"frequency_cm-1": 286, "symmetry": "B3u (∥ a)", "relative_intensity": 0, "raman_active": false, "kinetic_energy": "Mg 40%, F 23%, O 19%"}, {"frequency_cm-1": 292, "symmetry": "B2g", "relative_intensity": null, "raman_active": true, "kinetic_energy": "Mg 65%, O 18%"}, {"frequency_cm-1": 293, "symmetry": "B1u (∥ c)", "relative_intensity": 0, "raman_active": false, "kinetic_energy": "Mg 74%, F 15%"}, {"frequency_cm-1": 293, "symmetry": "Ag", "relative_intensity": null, "raman_active": true, "kinetic_energy": "Mg 52%, F 34%"}, {"frequency_cm-1": 301, "symmetry": "B2u (∥ b)", "relative_intensity": 5, "raman_active": false, "kinetic_energy": "O 63%, Mg 19%"}, {"frequency_cm-1": 302, "symmetry": "Au", "relative_intensity": null, "raman_active": false, "kinetic_energy": "Mg 40%, O 38%"}, {"frequency_cm-1": 303, "symmetry": "B1g", "relative_intensity": null, "raman_active": true, "kinetic_energy": "O 72%, Mg 17%", "motion": "turns SiO₄ groups"}, {"frequency_cm-1": 314, "symmetry": "B1u (∥ c)", "relative_intensity": 14, "raman_active": false, "kinetic_energy": "O 35%, Mg 31%, F 23%"}, {"frequency_cm-1": 319, "symmetry": "B2u (∥ b)", "relative_intensity": 3, "raman_active": false, "kinetic_energy": "Mg 83%"}, {"frequency_cm-1": 319, "symmetry": "Au", "relative_intensity": null, "raman_active": false, "kinetic_energy": "Mg 42%, O 25%, F 23%"}, {"frequency_cm-1": 319, "symmetry": "B3u (∥ a)", "relative_intensity": 53, "raman_active": false, "kinetic_energy": "Mg 48%, O 32%", "motion": "stretches Mg–O"}, {"frequency_cm-1": 331, "symmetry": "B3g", "relative_intensity": null, "raman_active": true, "kinetic_energy": "Mg 68%, O 22%", "motion": "stretches Mg–O"}, {"frequency_cm-1": 332, "symmetry": "B2g", "relative_intensity": null, "raman_active": true, "kinetic_energy": "F 53%, Mg 23%, O 22%", "motion": "stretches Mg–F"}, {"frequency_cm-1": 333, "symmetry": "Ag", "relative_intensity": null, "raman_active": true, "kinetic_energy": "Mg 49%, O 43%"}, {"frequency_cm-1": 337, "symmetry": "Ag", "relative_intensity": null, "raman_active": true, "kinetic_energy": "Mg 53%, F 20%, O 19%", "motion": "stretches Mg–O"}, {"frequency_cm-1": 341, "symmetry": "B3g", "relative_intensity": null, "raman_active": true, "kinetic_energy": "F 43%, Mg 35%, O 18%", "motion": "stretches Mg–F"}, {"frequency_cm-1": 343, "symmetry": "B1g", "relative_intensity": null, "raman_active": true, "kinetic_energy": "F 62%, Mg 28%", "motion": "stretches Mg–F"}, {"frequency_cm-1": 348, "symmetry": "B1u (∥ c)", "relative_intensity": 8, "raman_active": false, "kinetic_energy": "Mg 50%, O 43%", "motion": "stretches Mg–O"}, {"frequency_cm-1": 356, "symmetry": "B3u (∥ a)", "relative_intensity": 0, "raman_active": false, "kinetic_energy": "Mg 49%, O 27%, F 21%"}, {"frequency_cm-1": 358, "symmetry": "B2u (∥ b)", "relative_intensity": 0, "raman_active": false, "kinetic_energy": "F 40%, O 31%, Mg 27%", "motion": "stretches Mg–F"}, {"frequency_cm-1": 359, "symmetry": "B2g", "relative_intensity": null, "raman_active": true, "kinetic_energy": "O 59%, Mg 30%", "motion": "stretches Mg–O"}, {"frequency_cm-1": 365, "symmetry": "Ag", "relative_intensity": null, "raman_active": true, "kinetic_energy": "Mg 58%, F 21%, O 20%", "motion": "stretches Mg–O and Mg–F"}, {"frequency_cm-1": 369, "symmetry": "B1u (∥ c)", "relative_intensity": 0, "raman_active": false, "kinetic_energy": "Mg 58%, O 29%", "motion": "stretches Mg–O and Mg–F"}, {"frequency_cm-1": 370, "symmetry": "Au", "relative_intensity": null, "raman_active": false, "kinetic_energy": "F 50%, Mg 42%", "motion": "stretches Mg–F"}, {"frequency_cm-1": 371, "symmetry": "B2u (∥ b)", "relative_intensity": 84, "raman_active": false, "kinetic_energy": "Mg 44%, F 32%, O 23%", "motion": "stretches Mg–F and Mg–O"}, {"frequency_cm-1": 373, "symmetry": "B3u (∥ a)", "relative_intensity": 0, "raman_active": false, "kinetic_energy": "O 47%, Mg 43%"}, {"frequency_cm-1": 376, "symmetry": "B2g", "relative_intensity": null, "raman_active": true, "kinetic_energy": "Mg 76%"}, {"frequency_cm-1": 384, "symmetry": "B1g", "relative_intensity": null, "raman_active": true, "kinetic_energy": "O 71%, Mg 22%", "motion": "stretches Mg–O"}, {"frequency_cm-1": 391, "symmetry": "B3u (∥ a)", "relative_intensity": 46, "raman_active": false, "kinetic_energy": "Mg 58%, F 23%, O 18%", "motion": "stretches Mg–O and Mg–F"}, {"frequency_cm-1": 392, "symmetry": "Au", "relative_intensity": null, "raman_active": false, "kinetic_energy": "O 40%, Mg 37%, F 22%", "motion": "stretches Mg–F and Mg–O"}, {"frequency_cm-1": 395, "symmetry": "B3g", "relative_intensity": null, "raman_active": true, "kinetic_energy": "O 78%, Mg 17%", "motion": "turns SiO₄ groups"}, {"frequency_cm-1": 398, "symmetry": "B2g", "relative_intensity": null, "raman_active": true, "kinetic_energy": "O 42%, Mg 41%", "motion": "stretches Mg–O"}, {"frequency_cm-1": 401, "symmetry": "B2u (∥ b)", "relative_intensity": 11, "raman_active": false, "kinetic_energy": "O 60%, Mg 31%", "motion": "stretches Mg–O"}, {"frequency_cm-1": 402, "symmetry": "B1u (∥ c)", "relative_intensity": 97, "raman_active": false, "kinetic_energy": "Mg 46%, F 25%, O 24%", "motion": "stretches Mg–F and Mg–O"}, {"frequency_cm-1": 415, "symmetry": "Au", "relative_intensity": null, "raman_active": false, "kinetic_energy": "O 40%, F 30%, Mg 28%", "motion": "stretches Mg–F and Mg–O"}, {"frequency_cm-1": 416, "symmetry": "B2u (∥ b)", "relative_intensity": 0, "raman_active": false, "kinetic_energy": "F 42%, Mg 39%, O 19%", "motion": "stretches Mg–F"}, {"frequency_cm-1": 419, "symmetry": "Ag", "relative_intensity": null, "raman_active": true, "kinetic_energy": "O 42%, Mg 41%", "motion": "stretches Mg–O"}, {"frequency_cm-1": 421, "symmetry": "B1g", "relative_intensity": null, "raman_active": true, "kinetic_energy": "Mg 66%, F 16%"}, {"frequency_cm-1": 422, "symmetry": "B1u (∥ c)", "relative_intensity": 0, "raman_active": false, "kinetic_energy": "O 45%, Mg 38%", "motion": "stretches Mg–O"}, {"frequency_cm-1": 427, "symmetry": "B3u (∥ a)", "relative_intensity": 22, "raman_active": false, "kinetic_energy": "Mg 49%, O 26%, F 25%", "motion": "stretches Mg–O and Mg–F"}, {"frequency_cm-1": 431, "symmetry": "B2g", "relative_intensity": null, "raman_active": true, "kinetic_energy": "Mg 41%, F 41%"}, {"frequency_cm-1": 435, "symmetry": "Ag", "relative_intensity": null, "raman_active": true, "kinetic_energy": "Mg 62%, O 30%", "motion": "stretches Mg–O and Mg–F"}, {"frequency_cm-1": 437, "symmetry": "B3g", "relative_intensity": null, "raman_active": true, "kinetic_energy": "F 80%, Mg 17%", "motion": "stretches Mg–F"}, {"frequency_cm-1": 437, "symmetry": "B3u (∥ a)", "relative_intensity": 12, "raman_active": false, "kinetic_energy": "O 46%, Mg 33%, F 21%", "motion": "stretches Mg–O and Mg–F"}, {"frequency_cm-1": 439, "symmetry": "B1g", "relative_intensity": null, "raman_active": true, "kinetic_energy": "F 50%, Mg 29%, O 21%", "motion": "stretches Mg–F"}, {"frequency_cm-1": 441, "symmetry": "B1u (∥ c)", "relative_intensity": 3, "raman_active": false, "kinetic_energy": "O 65%, Mg 20%, F 16%", "motion": "bends SiO₄ groups"}, {"frequency_cm-1": 443, "symmetry": "Ag", "relative_intensity": null, "raman_active": true, "kinetic_energy": "F 42%, O 31%, Mg 27%", "motion": "stretches Mg–F and Mg–O"}, {"frequency_cm-1": 446, "symmetry": "B2g", "relative_intensity": null, "raman_active": true, "kinetic_energy": "O 49%, Mg 32%, F 18%", "motion": "stretches Mg–O and Mg–F"}, {"frequency_cm-1": 468, "symmetry": "B3g", "relative_intensity": null, "raman_active": true, "kinetic_energy": "Mg 73%, O 23%", "motion": "stretches Mg–O"}, {"frequency_cm-1": 473, "symmetry": "Au", "relative_intensity": null, "raman_active": false, "kinetic_energy": "O 75%, Mg 18%", "motion": "bends SiO₄ groups"}, {"frequency_cm-1": 475, "symmetry": "B1g", "relative_intensity": null, "raman_active": true, "kinetic_energy": "O 68%, F 16%", "motion": "stretches Mg–O"}, {"frequency_cm-1": 477, "symmetry": "B2g", "relative_intensity": null, "raman_active": true, "kinetic_energy": "O 44%, F 26%, Mg 25%", "motion": "stretches Mg–O and Mg–F"}, {"frequency_cm-1": 480, "symmetry": "Ag", "relative_intensity": null, "raman_active": true, "kinetic_energy": "O 47%, F 31%, Mg 21%", "motion": "stretches Mg–O and Mg–F"}, {"frequency_cm-1": 484, "symmetry": "B2u (∥ b)", "relative_intensity": 32, "raman_active": false, "kinetic_energy": "O 90%", "motion": "bends SiO₄ groups"}, {"frequency_cm-1": 489, "symmetry": "B3u (∥ a)", "relative_intensity": 6, "raman_active": false, "kinetic_energy": "O 56%, Mg 24%, F 18%", "motion": "stretches Mg–O"}, {"frequency_cm-1": 489, "symmetry": "B3g", "relative_intensity": null, "raman_active": true, "kinetic_energy": "O 81%", "motion": "bends SiO₄ groups"}, {"frequency_cm-1": 520, "symmetry": "B1u (∥ c)", "relative_intensity": 9, "raman_active": false, "kinetic_energy": "Mg 41%, O 30%, F 29%", "motion": "stretches Mg–F and Mg–O"}, {"frequency_cm-1": 548, "symmetry": "B2u (∥ b)", "relative_intensity": 4, "raman_active": false, "kinetic_energy": "O 66%, Si 22%", "motion": "bends SiO₄ groups"}, {"frequency_cm-1": 553, "symmetry": "Ag", "relative_intensity": null, "raman_active": true, "kinetic_energy": "O 66%, Si 20%", "motion": "bends SiO₄ groups"}, {"frequency_cm-1": 556, "symmetry": "B3g", "relative_intensity": null, "raman_active": true, "kinetic_energy": "O 68%, Si 21%", "motion": "bends SiO₄ groups"}, {"frequency_cm-1": 561, "symmetry": "Au", "relative_intensity": null, "raman_active": false, "kinetic_energy": "O 75%", "motion": "bends SiO₄ groups"}, {"frequency_cm-1": 563, "symmetry": "B3u (∥ a)", "relative_intensity": 10, "raman_active": false, "kinetic_energy": "O 62%, Si 18%", "motion": "bends SiO₄ groups"}, {"frequency_cm-1": 570, "symmetry": "B1g", "relative_intensity": null, "raman_active": true, "kinetic_energy": "O 79%", "motion": "bends SiO₄ groups"}, {"frequency_cm-1": 573, "symmetry": "B1u (∥ c)", "relative_intensity": 0, "raman_active": false, "kinetic_energy": "O 58%, Mg 23%", "motion": "bends SiO₄ groups"}, {"frequency_cm-1": 581, "symmetry": "B2g", "relative_intensity": null, "raman_active": true, "kinetic_energy": "O 75%, Mg 19%", "motion": "bends SiO₄ groups"}, {"frequency_cm-1": 611, "symmetry": "Ag", "relative_intensity": null, "raman_active": true, "kinetic_energy": "O 70%, Si 26%", "motion": "bends SiO₄ groups"}, {"frequency_cm-1": 614, "symmetry": "B1u (∥ c)", "relative_intensity": 35, "raman_active": false, "kinetic_energy": "O 69%, Si 26%", "motion": "bends SiO₄ groups"}, {"frequency_cm-1": 641, "symmetry": "B2g", "relative_intensity": null, "raman_active": true, "kinetic_energy": "O 67%, Si 22%", "motion": "bends SiO₄ groups"}, {"frequency_cm-1": 644, "symmetry": "B3u (∥ a)", "relative_intensity": 0, "raman_active": false, "kinetic_energy": "O 65%, Si 22%", "motion": "bends SiO₄ groups"}, {"frequency_cm-1": 850, "symmetry": "Ag", "relative_intensity": null, "raman_active": true, "kinetic_energy": "O 99%", "motion": "stretches Si–O symmetrically"}, {"frequency_cm-1": 853, "symmetry": "B1u (∥ c)", "relative_intensity": 3, "raman_active": false, "kinetic_energy": "O 98%", "motion": "stretches Si–O symmetrically"}, {"frequency_cm-1": 859, "symmetry": "B3u (∥ a)", "relative_intensity": 4, "raman_active": false, "kinetic_energy": "O 97%", "motion": "stretches Si–O symmetrically"}, {"frequency_cm-1": 863, "symmetry": "B2g", "relative_intensity": null, "raman_active": true, "kinetic_energy": "O 97%", "motion": "stretches Si–O symmetrically"}, {"frequency_cm-1": 882, "symmetry": "B2u (∥ b)", "relative_intensity": 100, "raman_active": false, "kinetic_energy": "O 60%, Si 39%", "motion": "stretches Si–O antisymmetrically"}, {"frequency_cm-1": 886, "symmetry": "B3g", "relative_intensity": null, "raman_active": true, "kinetic_energy": "O 61%, Si 38%", "motion": "stretches Si–O antisymmetrically"}, {"frequency_cm-1": 901, "symmetry": "Ag", "relative_intensity": null, "raman_active": true, "kinetic_energy": "O 59%, Si 40%", "motion": "stretches Si–O antisymmetrically"}, {"frequency_cm-1": 904, "symmetry": "B3u (∥ a)", "relative_intensity": 88, "raman_active": false, "kinetic_energy": "O 60%, Si 38%", "motion": "stretches Si–O antisymmetrically"}, {"frequency_cm-1": 934, "symmetry": "Au", "relative_intensity": null, "raman_active": false, "kinetic_energy": "O 56%, Si 42%", "motion": "stretches Si–O antisymmetrically"}, {"frequency_cm-1": 942, "symmetry": "B1u (∥ c)", "relative_intensity": 7, "raman_active": false, "kinetic_energy": "O 57%, Si 40%", "motion": "stretches Si–O antisymmetrically"}, {"frequency_cm-1": 953, "symmetry": "B1g", "relative_intensity": null, "raman_active": true, "kinetic_energy": "O 56%, Si 42%", "motion": "stretches Si–O antisymmetrically"}, {"frequency_cm-1": 963, "symmetry": "B2g", "relative_intensity": null, "raman_active": true, "kinetic_energy": "O 56%, Si 42%", "motion": "stretches Si–O antisymmetrically"}, {"frequency_cm-1": 979, "symmetry": "Ag", "relative_intensity": null, "raman_active": true, "kinetic_energy": "O 56%, Si 44%", "motion": "stretches Si–O antisymmetrically"}, {"frequency_cm-1": 980, "symmetry": "B1u (∥ c)", "relative_intensity": 92, "raman_active": false, "kinetic_energy": "O 57%, Si 43%", "motion": "stretches Si–O antisymmetrically"}, {"frequency_cm-1": 988, "symmetry": "B2g", "relative_intensity": null, "raman_active": true, "kinetic_energy": "O 56%, Si 43%", "motion": "stretches Si–O antisymmetrically"}, {"frequency_cm-1": 991, "symmetry": "B3u (∥ a)", "relative_intensity": 0, "raman_active": false, "kinetic_energy": "O 55%, Si 44%", "motion": "stretches Si–O antisymmetrically"}]}, "ground_state": {"method": "r²SCAN", "program": "dft", "energy_above_hull_meV_per_atom": 0, "magnetic_order": "none"}, "notes_on_the_results": {"notes": ["The second strongest line, at 402 cm⁻¹, is 97% as strong as the strongest, so a small error could make them change places.", "The Born charges, as means over directions and each element's atoms, are 2.04 for Mg, 2.83 for Si, −1.68 for O and −1.11 for F. A line's dipole needn't follow from the mean Born charges, since their principal values run from −2.37 to −1.33 for O."]}, "run_times": {"this_property": ["r²SCAN DFPT Γ-point phonons, permittivity and Born charges with their ground state (40 atoms, 24 k-points, further k-points of its own for the field's response): 2.4 min on 16 vCPUs (AMD EPYC)."]}}